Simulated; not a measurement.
{"formula": "Rb2KHoF6", "space_group": "P2_1/c", "property": "electronic permittivity and Born charges", "method": {"name": "HSE06 perturbation theory, with the ions held, on the structure from r²SCAN", "program": "our DFT code", "known_error": "In our tests of HSE06 on 19 crystals without moments, the electronic permittivity was typically 2% from the measured one, and at worst 35% too low, but no tested crystal had 4f in the core."}, "notes": ["The indices and the reflectance, at normal incidence, hold well below the gap and above the vibrations, and the polarisability is by Clausius and Mossotti's relation. A single permittivity is a mean over directions, and the single index and the reflectance follow from the mean electronic permittivity. The principal indices are listed lowest first, and the birefringence is their spread.", "Tensors have x along a and y in the plane of a and b, and a Born tensor is that of the atom at its site's listed position, with a row for each direction of the field. An element's sites are numbered in the structure's order.", "The structure's stability wasn't tested in HSE06.", "The remaining notes are on the crystal's structure and ground state.", "Ho is calculated as trivalent, with its 4f electrons held in the core, so their moment and levels are left out. Its PAW file is pslibrary's, regenerated with an added f projector that was set by agreement with VASP.", "The gap in r²SCAN is usually too narrow, but the 4f levels that are left out, above all Pr's and Tb's, can really lie inside a wide gap, and make the real one narrower still."], "structure": {"cell": {"a": 6.458, "b": 6.621, "c": 11.185, "beta": 124.97}, "sites": [["Rb", "4e", 0.2357, 0.0447, 0.7485], ["K", "2a", 0, 0, 0], ["Ho", "2d", 0.5, 0, 0.5], ["F", "4e", 0.1911, 0.1859, 0.4591], ["F", "4e", 0.2656, 0.7356, 0.4471], ["F", "4e", 0.3628, 0.0358, 0.2743]], "relaxed_in": "r²SCAN", "starting_structure": "a calculated one from the Open Quantum Materials Database"}, "values": {"electronic_permittivity": 1.95, "refractive_index": 1.4, "principal_refractive_indices": [1.394, 1.396, 1.398], "birefringence": 0.004, "reflectance_below_the_gap": 0.027, "electronic_polarisability_Å3_per_formula_unit": 11.2, "electronic_permittivity_tensor": [[1.95, 0, 0], [0, 1.95, 0], [0, 0, 1.95]], "born_charges_e": [{"site": "Rb", "mean": 1.2, "tensor": [[1.22, 0.04, 0.02], [0.04, 1.21, 0], [-0.01, 0.02, 1.17]]}, {"site": "K", "mean": 1.2, "tensor": [[1.19, 0.03, -0.03], [0, 1.21, 0.03], [0.02, 0.04, 1.21]]}, {"site": "Ho", "mean": 3.39, "tensor": [[3.41, 0.02, 0.04], [0.04, 3.36, -0.09], [0.05, -0.06, 3.4]]}, {"site": "F1", "mean": -1.17, "tensor": [[-1.38, 0.32, -0.09], [0.32, -1.17, 0.06], [-0.09, 0.06, -0.95]]}, {"site": "F2", "mean": -1.17, "tensor": [[-1.13, -0.31, -0.11], [-0.31, -1.41, -0.16], [-0.11, -0.15, -0.95]]}, {"site": "F3", "mean": -1.17, "tensor": [[-1.0, 0.04, 0.17], [0.04, -0.92, 0.09], [0.17, 0.09, -1.58]]}]}, "ground_state": {"method": "r²SCAN", "program": "our DFT code", "energy_above_hull_meV_per_atom": 0, "magnetic_order_without_4f_moments": "none"}, "run_times": {"this_property": ["Our DFT code, HSE06 single point (20 atoms, 8 k-points): 45 s on 16 vCPUs (Intel Xeon).", "Our DFT code, HSE06 DFPT permittivity and Born charges with their ground state (20 atoms, 8 k-points): 5.7 min on 16 vCPUs (Intel Xeon).", "Together these used 1.7 vCPU-hours."]}}